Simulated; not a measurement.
{"formula": "Fe2Ni9Sb", "space_group": "P4/mmm", "property": "Bader charges", "method": {"name": "r²SCAN, with Bader's analysis of the density", "program": "our DFT code", "known_error": "In our tests on over 100 crystals, our DFT code's and VASP's mean charges of an element differed by 0.01 e in the median, and by about 0.3 e at most, in perchlorates, where our DFT code's match a calculation with all the electrons."}, "notes": ["A Bader charge is not an oxidation state: in a salt it's usually smaller, and in an alloy it also counts how the atoms share the space.", "Our own script averages the atoms' charges, and gives any maximum of the density on a bond between two like atoms of a non-metal or metalloid to those atoms.", "Electrons between the atoms, as in an electride, count as an atom's unless the density has a maximum there.", "The values leave out spin–orbit coupling.", "The remaining notes are on the crystal's structure and ground state.", "r²SCAN puts the magnetic metals Cr, Fe and Co too low in energy beside many of their compounds, so one that has been made can seem unstable, most of all where that element is among its competing phases.", "r²SCAN can give a metal moments that are too large, or that the real one lacks, and can choose the wrong order."], "caution": "The crystal's structure or ground state is in some doubt; see the notes after the results.", "values": {"mean_charges_e": {"Fe": 0.54, "Ni": -0.15, "Sb": 0.29}, "mean_basin_volumes_Å3": {"Fe": 10.2, "Ni": 11.2, "Sb": 16.0}}, "structure": {"cell": {"a": 3.587, "c": 10.686}, "sites": [["Fe", "2g", 0, 0, 0.3405], ["Ni", "1c", 0.5, 0.5, 0], ["Ni", "2e", 0, 0.5, 0.5], ["Ni", "2h", 0.5, 0.5, 0.3387], ["Ni", "4i", 0, 0.5, 0.1803], ["Sb", "1a", 0, 0, 0]], "relaxed_in": "r²SCAN", "starting_structure": "a calculated one from the Alexandria database"}, "ground_state": {"method": "r²SCAN", "program": "our DFT code", "energy_above_hull_meV_per_atom": 27, "magnetic_order": "antiferromagnetic", "kind_of_order_is_decided_in_this_method": false}, "notes_on_the_results": {"notes": ["The remaining notes are on the crystal's structure and ground state.", "The magnetic order is undecided, since the lowest states are too close to rank with confidence."]}, "run_times": {"this_property": ["Our DFT code, r²SCAN single point with Bader charges (24 atoms, 392 k-points, spin-polarised): 74 s on 16 vCPUs (AMD EPYC)."]}}